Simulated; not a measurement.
{"formula": "Ca3GaN3", "space_group": "R3m", "property": "relaxed structure and formation energy", "method": {"name": "r²SCAN", "program": "dft", "known_error": "On compounds other than oxides and halides in our tests, it missed measured formation enthalpies by 0.06 eV per atom and volumes by 1.6% on average. Its competing phases and elements may have used any of our builds. Put on one zero, their energies agreed within 0.13 meV per atom in nine of ten, but about one magnetic run in fifty ended in another state."}, "notes": ["A learned potential took the relaxation's first steps, and DFT finished it. No distortion of lower symmetry was looked for, except any that an order of spins or orbitals brings, so the crystal may be unstable against one.", "The hull is built from a list of measured and predicted phases of these elements, in the same method. Most of those were relaxed by a learned potential and then loosely by DFT, which in a few left the potential's cell as it was.", "The formation energy is relative to fcc Ca, α-Ga and N₂ molecules.", "The gap in r²SCAN is typically 20 to 30% too narrow, by our tests."], "values": {"formation_energy_eV_per_atom": -0.871, "energy_above_hull_meV_per_atom": 94, "cohesive_energy_eV_per_atom": 4.22, "band_gap_eV": 1.79, "gap_is_direct": false, "least_direct_gap_eV": 1.8, "density_g_per_cm3": 3.28, "volume_Å3_per_atom": 16.77, "magnetic_order": "none", "dimensions_of_bonding": 3, "is_polar": true, "nearest_neighbours_Å": {"Ga–N": 1.89, "Ca–N": 2.31}, "neighbours": {"Ca": "4 N (1 at 2.31, 1 at 2.40 and 2 at 2.48 Å) [CaN₄, with angles of 82, 105 and 128°]", "Ga": "3 N at 1.89 Å [GaN₃, with angles of 118°]", "N": "1 Ga at 1.89 Å and 4 Ca (1 at 2.31, 1 at 2.40 and 2 at 2.48 Å)"}, "shortest_distances_of_other_pairs_Å": {"Ca–Ga": 2.83, "Ca–Ca": 3.3, "Ga–Ga": 3.74}, "lowest_mixture_of_other_formulas": [{"formula": "Ca6GaN5", "space_group": "P6_3/mcm", "share_of_atoms": 0.571, "formation_energy_eV_per_atom": -0.975, "structure_is_from": "the Materials Project"}, {"formula": "Ca3Ga2N4", "space_group": "C2/c", "share_of_atoms": 0.429, "formation_energy_eV_per_atom": -0.932, "structure_is_from": "the Materials Project"}], "energy_above_that_mixture_meV_per_atom": 86}, "structure": {"cell": {"a": 10.432, "c": 3.737}, "sites": [["Ca", "9b", 0.1504, 0.8496, 0], ["Ga", "3a", 0, 0, 0.7857], ["N", "9b", 0.2294, 0.7706, 0.515]], "relaxed_in": "r²SCAN", "before_relaxation": {"source": "a calculated one from the Alexandria database", "space_group": "R3m", "cell": {"a": 10.529, "c": 3.752}, "sites": [["Ca", "9b", 0.1503, 0.8497, 0], ["Ga", "3a", 0, 0, 0.7878], ["N", "9b", 0.2294, 0.7706, 0.5172]]}}, "notes_on_the_results": {"notes": ["Through its 4 N, Ca shares an edge with 1 Ga, and corners with 12 Ca (Ca–N–Ca 87 to 144°) and 2 Ga. Through its 3 N, Ga shares edges with 3 Ca, and corners with 6 Ca.", "The crystal lies 94 meV per atom above another structure of this formula, one from the Materials Project in space group P6_3/m. That structure has a formation energy of −0.964 eV per atom and 16.0 Å³ per atom, and is listed with 14 atoms in its primitive cell. On its own mesh of k-points, that structure's gap is 1.3 eV in r²SCAN.", "No moments survive from a start with parallel spins.", "The band gap is indirect, from a point near k = (0.05, 0.27, 0.02) to Γ. At their nearest, the two edges' k-points lie 0.21 Å⁻¹ apart. The least direct gap lies at Γ. Here k is in the reciprocal axes of the conventional cell."]}, "run_times": {"relaxation_and_ground_state": ["The learned potential PET-MAD, first guess at the structure, which DFT may not use (7 atoms): 11 s on 4 vCPUs (AMD EPYC).", "r²SCAN single point, 2 runs (7 atoms): 16 s (112 k-points, spin-polarised) and 17 s (360 k-points) on 4 vCPUs (Intel Xeon).", "r²SCAN relaxation (7 atoms, 112 k-points, 4 steps): 14 s on 4 vCPUs (Intel Xeon).", "r²SCAN single point with band energies, 3 runs (7 atoms, 112 k-points): from 11 s (bands at 19 k-points) to 22 s (bands at 84 k-points) on 4 vCPUs (Intel Xeon), summing to 45 s.", "Together these used 6.9 vCPU-minutes."]}}